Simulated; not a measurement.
{"formula": "Cd2GeAs4", "space_group": "Pnma", "property": "Bader charges", "method": {"name": "r²SCAN, with Bader's analysis of the density", "program": "our DFT code", "known_error": "In our tests on over 100 crystals, our DFT code's and VASP's mean charges of an element differed by 0.01 e in the median, and by about 0.3 e at most, in perchlorates, where our DFT code's match a calculation with all the electrons."}, "notes": ["Sites are numbered by element in the order of the structure's list, and are given only where an element's atoms differ by 0.05 e or more.", "A Bader charge is not an oxidation state: in a salt it's usually smaller, and in an alloy it also counts how the atoms share the space.", "Our own script averages the atoms' charges, and gives any maximum of the density on a bond between two like atoms of a non-metal or metalloid to those atoms."], "caution": "The crystal's structure or ground state is in some doubt; see the notes after the results.", "structure": {"cell": {"a": 7.293, "b": 7.466, "c": 12.738}, "sites": [["Cd", "8d", 0.0948, 0.0211, 0.1298], ["Ge", "4c", 0.4184, 0.25, 0.9184], ["As", "4c", 0.0944, 0.25, 0.9621], ["As", "4c", 0.1103, 0.25, 0.4219], ["As", "8d", 0.044, 0.5108, 0.675]], "relaxed_in": "r²SCAN", "starting_structure": "a measured one from the Crystallography Open Database"}, "values": {"mean_charges_e": {"Cd": 0.58, "Ge": 0.47, "As": -0.41}, "charges_of_unlike_sites_e": {"As1": -0.68, "As2": -0.11, "As3": -0.42}, "mean_basin_volumes_Å3": {"Cd": 22.4, "Ge": 19.3, "As": 27.3}}, "ground_state": {"method": "r²SCAN", "program": "our DFT code", "energy_above_hull_meV_per_atom": 2, "magnetic_order": "none"}, "notes_on_the_results": {"notes": ["The remaining notes are on the crystal's structure and ground state.", "In r²SCAN, a gap as narrow as this crystal's is often half the real one, or less."]}, "run_times": {"this_property": ["Our DFT code, r²SCAN single point with Bader charges (28 atoms, 75 k-points): 18 s on 16 vCPUs (AMD EPYC)."]}}